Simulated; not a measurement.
{"step": "Al(N(CH3)2)3* + TiCl4* → Al(N(CH3)2)3Cl* + TiCl3*", "face": "Al₃Ti(110)", "about": "Part of a network of reactions for the thermal atomic layer deposition of Al3Ti on itself. The slab was cut from the crystal at rev-vdW-DF2's lattice (a = 3.833, c = 8.610 Å), and is 8.1 Å thick, with its lowest 57% of atoms held and Al outermost. In rev-vdW-DF2 it had the lowest surface energy of 23 endings of 9 low-index faces that aren't polar, each in its smallest cell, at chemical potentials midway between those of the film's equilibria with its two neighbouring solids. In rev-vdW-DF2's tests of this slab with Cl, CO and an adatom, a finer k-mesh than the energies' moved an energy of adsorption by up to 0.03 eV (1.9%), a wider cell (where the site was the same) by 0.007 eV (0.5%), and more held layers by 0.07 eV (4.5%), where the percentages are of those energies' mean size.", "method": "Plane-wave PAW DFT in our DFT code. rev-vdW-DF2 made the structures and vibrations, from starts that learned potentials proposed, and r²SCAN+rVV10, optB88-vdW and RPBE are single points on those structures. optB88-vdW is close kin to rev-vdW-DF2, so their agreement shows little, and RPBE has no dispersion, so it binds large fragments too weakly. A star marks what is adsorbed. Each fragment is alone in its cell on a clean face, where a film that grows is crowded and rough. Energies are electronic, with no zero-point energy unless they say so. The slab is Al88Ti24, with its lowest 64 atoms held, in a cell of 1.87 nm² by 27.5 Å, with a dipole correction. Its k-mesh is 2×2 shifted for structures and 2×2 shifted for energies, which are extrapolated from a Gaussian smearing of 0.2 eV. Each energy had a search for lower electronic states. rev-vdW-DF2's also tested for a magnet, and the other methods have spin only where it found one. Wavenumbers are with the slab held still, so by the reduced mass the stretch of a bond to one of its atoms is too low, by up to about half where that atom is much the lighter. Reactants and products are each at their lowest found, and apart, from runs that aren't among those timed here. For a metal complex that any cycle doses, a whole silane, H2, O2, O3 and N2O, that is only among the forms in which it lands from the gas. Atoms count as bonded within 1.22 times the sum of their covalent radii plus 0.1 Å, and hollows of different stacking aren't told apart.", "search": "The learned potential PET-MAD began 18 scans and 40 guesses with the bonds half made, and refined the lowest, which it also tried at 24 other places. Another learned potential climbed from 32 copies of the lowest tops. DFT tried 2 of the lowest paths, and a lower one may exist. Moves between sites and conformers are taken to be faster than the step. One calculator jumped between all these structures, which is the likely cause of any warning on its trajectory's energy.", "known_errors": ["Against 15 barriers of small molecules on Ru, Rh, Ir and NiAl, derived from measurements (three are those of functionals that match molecular beams, one of them RPBE), the mean absolute error was 0.41 eV (46% of the mean size) in rev-vdW-DF2, 0.50 (55%) in r²SCAN+rVV10, 0.35 (39%) in optB88-vdW and 0.16 (18%) in RPBE. On average rev-vdW-DF2 put the 7 from the gas 0.56 eV (77%) too low, the 5 splittings on the surface 0.29 eV (31%) too low and the 3 recombinations 0.28 eV (22%) too high. In rev-vdW-DF2, 29 differences between them of over 0.2 eV (0.87 on average) were 58% off, and 86% had the right sign. So rev-vdW-DF2 missed our pass mark (0.2 eV and 25%, with differences under 50% off and 85% right in sign). RPBE met it. Trends between faces are barely tested. No measured case had a halogen, a precursor or a large ligand, or was on Mo or a silicide.", "In all 26 whole reactions that were checked against tabulated enthalpies (of metal halides, carbonyls and RuO₄), all four methods put the way from the gaseous precursor to the film too far uphill, by a mean 1.6 to 1.9 eV a molecule (47% to 57% of the mean size). Their spread doesn't show this error, and how it's shared among the steps is unknown.", "A random 162 steps were searched again on PET-MAD alone, about three times as hard and from another seed. In rev-vdW-DF2 its top was over 0.1 eV lower (about 14% of a typical barrier) in 24, and that much higher in 11. Only 10 of the lower ones were converged saddles that lead to the products, and those were at most 0.5 eV lower.", "As a test of the program alone, VASP made r²SCAN+rVV10 single points on the same structures for 1099 steps of smaller fragments without spin. Its barriers differed from our DFT code's by a mean 0.004 eV (0.6% of their mean size), and by at most 0.03."], "outcome": "The top is a saddle that was converged on DFT's forces, with a negative curvature along its mode. DFT relaxations from its two sides gave the structures before and after it. Those could stop at 0.05 eV/Å, so either may be a shelf and no true minimum.", "top_above_the_reactants_eV": {"rev-vdW-DF2": 1.27, "r²SCAN+rVV10": 1.4, "optB88-vdW": 1.17, "RPBE": 1.26, "range": "0.23 eV, 18% of their mean size (0.23 eV without RPBE)"}, "reaction_energy_eV": {"rev-vdW-DF2": 0.55, "r²SCAN+rVV10": 0.49, "optB88-vdW": 0.46, "RPBE": 0.6, "range": "0.14 eV, 27% of their mean size (0.09 eV without RPBE)", "signs": "agree"}, "rates": {"about": "By transition-state theory, at kT/h over the highest in free energy of the top and the two sides, with no tunnelling, diffusion or count of equivalent paths. Where two fragments meet, a constant is per site, and is to be multiplied by both coverages. The adsorbate's atoms vibrate harmonically on a rigid slab, with imaginary modes and those under 50 cm⁻¹ raised to that, which understates the entropy of what is loosely bound.", "°C": [200, 300, 400], "forward": {"rev-vdW-DF2_zero_point_change_to_the_top_eV": 0.0, "rev-vdW-DF2_prefactor_over_the_top_at_300_°C_per_s": "2.8e+13", "log10_rate_constant_per_s": {"rev-vdW-DF2": [-0.2, 2.2, 3.9], "r²SCAN+rVV10": [-1.5, 1.1, 3.0], "optB88-vdW": [0.9, 3.1, 4.7], "RPBE": [0.0, 2.4, 4.0], "range": [2.4, 2.0, 1.7], "range_without_RPBE": [2.4, 2.0, 1.7]}}, "backward": {"rev-vdW-DF2_zero_point_change_to_the_top_eV": -0.06, "rev-vdW-DF2_prefactor_over_the_top_at_300_°C_per_s": "3.5e+13", "log10_rate_constant_per_s": {"rev-vdW-DF2": [6.4, 7.7, 8.6], "r²SCAN+rVV10": [4.3, 6.0, 7.2], "optB88-vdW": [6.5, 7.8, 8.7], "RPBE": [7.1, 8.3, 9.1], "range": [2.8, 2.3, 1.9], "range_without_RPBE": [2.2, 1.8, 1.5]}}}, "in_rev-vdW-DF2": {"apart": {"Al(N(CH3)2)3*": "Al to 4 Al and 1 Ti; N to 1 Al (×2)", "TiCl4*": "Ti to 4 Al and 1 Ti; Cl to 1 Al (×4)", "Al(N(CH3)2)3Cl*": "Al to 1 Al; N to 1 Al (×3)", "TiCl3*": "Ti to 4 Al and 1 Ti; Cl to 1 Al (×3)"}, "along_the_path": {"before": {"eV_against_the_top_on_the_structures_mesh": -0.83, "parting_Ti29–Cl31_Å": 2.38, "forming_Al1–Cl31_Å": 3.79, "bonded": "Al to 2 Al and 1 Ti; N to 1 Al (×2); Ti to 4 Al and 1 Ti; Cl to 1 Al (×4)"}, "top": {"eV_against_the_top_on_the_structures_mesh": 0.0, "parting_Ti29–Cl31_Å": 3.15, "forming_Al1–Cl31_Å": 2.82, "bonded": "Al to 2 Al; N to 1 Al (×2); Ti to 4 Al and 1 Ti; Cl to 1 Al (×4)"}, "after": {"eV_against_the_top_on_the_structures_mesh": -0.71, "parting_Ti29–Cl31_Å": 4.76, "forming_Al1–Cl31_Å": 2.17, "bonded": "N to 1 Al (×2); Ti to 4 Al and 1 Ti; Cl to 1 Al (×3)"}}, "at_the_top": {"bonds_to_the_slab_Å": {"Al1–Al(s)": [3.09, 3.16], "N6–Al(s)": [2.1], "N24–Al(s)": [2.04], "Ti29–Ti(s)": [2.7], "Ti29–Al(s)": [2.95, 2.95, 2.99, 3.03], "Cl30–Al(s)": [2.4], "Cl31–Al(s)": [2.34], "Cl32–Al(s)": [2.53], "Cl33–Al(s)": [2.38]}, "own_bonds_Å": {"Al1–N6": 1.92, "C2–N6": 1.49, "N6–C7": 1.49, "Al1–N15": 1.81, "C11–N15": 1.46, "N15–C16": 1.45, "Al1–N24": 1.94, "C20–N24": 1.49, "N24–C25": 1.49, "Ti29–Cl30": 2.4, "Al1–Cl31": 2.82, "Ti29–Cl32": 2.34, "Ti29–Cl33": 2.43}, "bader_charge_e": -2.22, "bader_charges_e": {"Al1": 2.29, "C2": 0.28, "N6": -1.52, "C7": 0.27, "C11": 0.35, "N15": -1.39, "C16": 0.36, "C20": 0.27, "N24": -1.51, "C25": 0.27, "Ti29": 1.17, "Cl30": -0.76, "Cl31": -0.85, "Cl32": -0.72, "Cl33": -0.76}, "work_function_eV": {"clean": 4.31, "with_it": 3.89}, "d_band_centre_of_the_bonded_atoms_when_clean_eV": 1.23, "moment_of_the_cell_μB": 0.04, "largest_move_of_a_slab_atom_Å": 0.23, "wavenumbers_cm-1": "136i 51 59 64 66 71 77 88 97 102 116 124 130 133 136 147 158 158 160 178 183 192 199 202 207 218 230 233 245 250 263 268 277 281 310 334 343 344 372 392 436 467 527 578 629 865 874 969 996 1002 1052 1063 1066 1074 1077 1081 1122 1129 1133 1141 1193 1196 1251 1375 1384 1395 1401 1407 1408 1413 1419 1421 1425 1431 1435 1438 1448 1450 1453 1455 1470 2843 2862 2866 2879 2884 2895 2905 2909 2949 2959 2963 2964 2987 3004 3007 3021 3029 3038", "structure_Å": "Al1 0.00 0.00 2.72; C2 -2.77 -0.95 2.80; H3 -3.80 -0.75 2.46; H4 -2.76 -0.99 3.91; H5 -2.49 -1.94 2.41; N6 -1.86 0.10 2.27; C7 -2.40 1.42 2.70; H8 -2.38 1.53 3.80; H9 -1.82 2.24 2.26; H10 -3.45 1.52 2.37; C11 1.73 0.76 4.89; H12 1.70 1.83 5.19; H13 2.48 0.68 4.09; H14 2.10 0.18 5.76; N15 0.43 0.29 4.46; C16 -0.55 0.49 5.51; H17 -1.53 0.06 5.25; H18 -0.70 1.57 5.75; H19 -0.22 -0.01 6.45; C20 2.20 -1.68 2.57; H21 2.72 -0.85 2.08; H22 2.69 -2.62 2.26; H23 2.31 -1.60 3.67; N24 0.76 -1.70 2.20; C25 0.15 -2.85 2.93; H26 -0.87 -3.03 2.59; H27 0.15 -2.67 4.02; H28 0.73 -3.76 2.72; Ti29 1.11 5.66 1.52; Cl30 -1.09 5.28 2.40; Cl31 0.94 2.63 2.35; Cl32 3.28 5.47 2.37; Cl33 0.99 7.93 2.38; Al(s) -1.77 -0.12 0.19; Al(s) 0.44 -1.84 0.19; Ti(s) 1.15 5.63 -1.19; Al(s) -1.30 4.82 0.04; Al(s) 3.61 6.44 0.06; Al(s) 0.90 3.03 0.04; Al(s) 1.44 8.21 0.07"}}, "notes": ["Whatever has over nine atoms other than H is in a wider cell than the rest. Each energy is taken against its own cell's clean slab."], "doubts": ["Some of these results are doubtful; see the notes after them."], "notes_on_the_results": {"doubts": ["TiCl3* has a moment in r²SCAN+rVV10 that differs from rev-vdW-DF2's by over 2 μB, so that energy may include the slab's own magnetism."]}, "run_times": ["a search for a fragment's poses with the learned potential PET-MAD (140 atoms): 970 s on 16 vCPUs (AMD EPYC).", "a search for a step's saddles with the learned potential PET-MAD (145 atoms): 2,453 s on 16 vCPUs (AMD EPYC).", "rev-vdW-DF2 search for a saddle and its ends in our DFT code, with the learned potential PET-MAD choosing the steps (145 atoms): 2,833 s on 16 vCPUs (Intel Xeon).", "rev-vdW-DF2 relaxation of a slab in our DFT code (112 atoms): 39 s on 16 vCPUs (AMD EPYC).", "rev-vdW-DF2 single point on a slab in our DFT code, with a search for lower electronic states, 3 runs (112 to 145 atoms): 21 to 487 s each on 16 vCPUs (AMD EPYC, Intel Xeon).", "r²SCAN+rVV10 single point on a slab in our DFT code, with a search for lower electronic states, 2 runs (112 to 145 atoms): 121 to 179 s each on 16 vCPUs (AMD EPYC).", "optB88-vdW single point on a slab in our DFT code, with a search for lower electronic states, 2 runs (112 to 145 atoms): 41 to 56 s each on 16 vCPUs (AMD EPYC).", "RPBE single point on a slab in our DFT code, with a search for lower electronic states, 2 runs (112 to 145 atoms): 27 to 31 s each on 16 vCPUs (AMD EPYC).", "searches for saddles and their ends with a learned potential, and not DFT (145 atoms): 37 s on one shared H100.", "rev-vdW-DF2 force constants of an adsorbate by finite differences in our DFT code, 6 runs (145 atoms): 1,403 to 3,847 s each on 16 vCPUs (AMD EPYC, Intel Xeon)."]}